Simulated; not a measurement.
{"formula": "La4Sc", "space_group": "R-3m", "property": "plasma frequency and Fermi velocity", "method": {"name": "r²SCAN", "program": "The DFT code and BoltzTraP2 26.3.1", "known_error": "In our tests on 28 metals, its plasma frequencies missed the measured ones by 13% in the median and were mostly too high, most of all in the magnets Fe and FeSn, at 1.7 and 2.6 times the measured."}, "notes": ["BoltzTraP2 interpolated the bands from 3852 irreducible k-points. The sums over the Fermi surface are at 300 K, without spin–orbit coupling, averaged over magnetic domains. The plasma frequency is Drude's, unscreened. All electrons are taken to have one mean free path λ, which isn't calculated. Correlations that make electrons heavier are left out.", "These are the figures of the magnetic order that is given, and can change much with that order.", "The remaining notes are on the crystal's structure and ground state.", "r²SCAN can give a metal moments that are too large, or that the real one lacks, and can choose the wrong order."], "caution": "The crystal's structure or ground state is in some doubt; see the notes after the results.", "values": {"plasma_frequency_eV": 2.41, "rms_fermi_velocity_1e5_m_per_s": 2.72, "resistivity_times_mean_free_path_1e-16_ohm_m2": 25.2, "lowest_plasma_frequency_eV": 2.01, "highest_plasma_frequency_eV": 2.59, "resistivity_times_mean_free_path_along_best_axis_1e-16_ohm_m2": 22.3, "resistivity_times_mean_free_path_along_worst_axis_1e-16_ohm_m2": 34.3}, "structure": {"cell": {"a": 3.699, "c": 44.699}, "sites": [["La", "6c", 0, 0, 0.2016], ["La", "6c", 0, 0, 0.3959], ["Sc", "3a", 0, 0, 0]], "relaxed_in": "r²SCAN", "starting_structure": "a calculated one from the Alexandria database"}, "ground_state": {"method": "r²SCAN", "program": "dft", "energy_above_hull_meV_per_atom": 38, "magnetic_order": "antiferromagnetic"}, "notes_on_the_results": {"notes": ["The plasma frequency is 2.59 eV in the ab plane and 2.01 along c, with a root mean square of 2.41. On their own k-mesh, these sums have 1.06 states per eV and atom at the Fermi level.", "The resistivity times λ is 22.3 × 10⁻¹⁶ Ω m² in the ab plane and 34.3 along c, with a harmonic mean of 25.2.", "The remaining notes are on the crystal's structure and ground state.", "Another structure of this formula, one from Alexandria in space group I4/mmm, lies 15 meV per atom below the crystal.", "In its magnetic order, a distortion strains the crystal by up to 0.8%, which is averaged out in the structure that is given."]}, "run_times": {"this_property": ["r²SCAN single point with band energies, 14 runs (10 atoms, 320 k-points, spin-polarised): from 68 s (bands at 69 k-points) to 3.8 min (bands at 771 k-points) on 16 vCPUs, summing to 30 min.", "BoltzTraP2, band interpolation and Boltzmann transport, 4 runs (10 atoms, 20 bands): from 3 s (69 irreducible k-points) to 8 s (1,278 irreducible k-points) on 4 vCPUs (AMD EPYC), summing to 17 s.", "BoltzTraP2, band interpolation and Boltzmann transport (10 atoms, 20 bands, 3,852 irreducible k-points): 40 s on 32 vCPUs (Intel Xeon).", "Together these used 8.3 vCPU-hours."]}}